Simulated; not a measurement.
{"formula": "LaNi4Ga6", "space_group": "P-6m2", "property": "optical response and colour of a metal", "method": {"name": "r²SCAN", "program": "dft", "known_error": "In our tests on 21 metals, its reflectance near 633 nm missed the measured one by 4 percentage points in the median, but by 19 to 28 in copper, TiN and AuAl₂, and in an earlier test by 38 in VN."}, "notes": ["The spectrum is that of independent particles, without local fields or spin–orbit coupling. The free electrons' damping isn't calculated, but taken as 0.1 eV. The transitions between bands are smeared by 0.1 eV, and their lifetimes, which would smooth peaks and dips, are left out.", "A reflectance is a flat surface's at normal incidence, and the colour is that of its mirror reflection in daylight. They and ε are means over polarisations. The film is free-standing and has that mean ε, and the sunlight is AM1.5G. The sphere is far smaller than the wavelength, and a value for a range is a mean over photon energy.", "r²SCAN misplaces the f levels of La, so the transitions from or to them are unreliable.", "The lowest plasmon is taken as the first energy at which ε₁ rises through zero with an ε₂ under 2, or under 5 if that zero is sharp. The strongest peak of energy loss can lie far higher. Over 8 eV ε₁ often grazes zero, so the plasmon can be many eV wide, and another zero could have counted. Its energy hasn't been tested against measurement."], "values": {"unscreened_plasma_energy_of_free_electrons_eV": 4.64, "least_unscreened_plasma_energy_over_polarisations_eV": 3.68, "polarisation_of_plasmon_and_onset": "along c", "lowest_plasmon_eV": 14.37, "interband_onset_eV": null, "reflectance_percent": {"450 nm": 47, "550 nm": 54, "633 nm": 63, "650 nm": 65}, "permittivity_at_633_nm": {"ε1": -8.6, "ε2": 17}, "interband_ε2": {"0.5 eV": 77, "0.75 eV": 62, "1 eV": 38, "1.25 eV": 29, "1.5 eV": 28, "2 eV": 16, "3 eV": 13, "5 eV": 11}, "plasmonic_quality_−ε1/ε2_at_633_nm": 0.51, "colour_CIELAB": {"L*": 79, "a*": 3, "b*": 8, "C*": 9}, "sunlight_absorbed_by_an_opaque_piece_percent": 37, "daylight_through_a_10_nm_film_percent": 29, "width_of_hyperbolic_range_eV": 0.0, "absorption_of_a_small_sphere_in_water_um2_per_um3": {"400 to 700 nm": 17, "700 to 1350 nm": 4.3}, "mean_interband_ε2_from_800_to_2500_nm": 45}, "structure": {"cell": {"a": 6.918, "c": 3.981}, "sites": [["La", "1a", 0, 0, 0], ["Ni", "1c", "1/3", "2/3", 0], ["Ni", "3k", 0.7882, 0.2118, 0.5], ["Ga", "3j", 0.5347, 0.4653, 0], ["Ga", "3k", 0.2011, 0.7989, 0.5]], "relaxed_in": "r²SCAN", "starting_structure": "a calculated one from the Alexandria database"}, "ground_state": {"method": "r²SCAN", "program": "dft", "energy_above_hull_meV_per_atom": 51, "magnetic_order": "none"}, "notes_on_the_results": {"notes": ["The free electrons' plasma energy is 4.64 eV (3.7 across c and 6.1 along c). The plasmon is given for light polarised along c, where the crystal conducts best. That polarisation's ε₁ first rises through zero at 2.54 eV, but with an ε₂ of 11 that is too damped to count as a plasmon. The lowest zero that is sharp, or has little loss, is the plasmon at 14.37 eV.", "For light polarised along c, the ε₂ of the transitions between bands is already over 1 at 0.3 eV, the lowest energy that is looked at, so no onset is given. A clear window, in which it stays under 1 just above the plasmon, is looked for only where the plasmon lies under 5 eV.", "The absorption of a small sphere of it in water has no strong, clear peak between 0.5 and 5 eV, but rises to 50 μm² per μm³ by 5 eV. The sphere's plasmon needs ε₁ near −3.5 and a small ε₂.", "From 2.74 eV to 2.98 eV, ε₁ is negative for one polarisation and positive for another, and that is the widest of several such stretches. But to count as hyperbolic it has to be larger in size than ε₂ in both, and no such range is 0.05 eV wide. Within that stretch it comes nearest at 2.92 eV, where ε is −0.07 + 14i across c and 1.2 + 13i along c."]}, "run_times": {"this_property": ["r²SCAN single point with independent-particle optics (11 atoms, 539 k-points, 166 bands, k·p interpolation between the k-points): 2.5 min on 4 vCPUs (AMD EPYC)."]}}